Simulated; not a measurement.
{"formula": "NiCo2O6", "space_group": "C2/m", "property": "magnetocrystalline anisotropy and orbital moments", "method": {"name": "r²SCAN with spin–orbit coupling, by second variation with a local stand-in for r²SCAN's exchange–correlation kernel in the spins' response", "program": "dft", "known_error": "Our tests hardly cover such a crystal, and so don't give its error."}, "notes": ["These values belong to the calculated collinear order, which may well not be the real one, and another order would have others.", "Spin–orbit coupling is added to the collinear state by second variation. In r²SCAN the spin moments within atomic spheres are Co ±0.86 μB. This calculation leaves out the U, so its moments and gap differ from the ground state's. Without spin–orbit coupling, and on a rough k-mesh, the gap is about 0.6 eV.", "Orbital moments are means over a site's atoms, within atomic spheres, in second variation, and positive where parallel to the atom's spin.", "The finest k-mesh has 800 points, with 105 empty bands and a smearing of 0.05 eV.", "The anisotropy is for 0 K, and includes the dipolar energy. We haven't tested the orbital moments against measurements.", "The remaining notes are on the crystal's structure and ground state.", "In our tests on oxides, the gap in r²SCAN with a U missed measured ones by 0.5 eV on average, and was about as often too wide as too narrow.", "r²SCAN+U+rVV10 can choose the wrong magnetic order, or give one to a crystal that really has none."], "caution": "Some of these results are doubtful; see the notes after them.", "structure": {"cell": {"a": 11.899, "b": 2.794, "c": 5.43, "beta": 100.81}, "sites": [["Ni", "2a", 0, 0, 0], ["Co", "4i", 0.3338, 0, 0.6668], ["O", "4i", 0.1575, 0, 0.1032], ["O", "4i", 0.1748, 0, 0.5633], ["O", "4i", 0.4928, 0, 0.7712]], "relaxed_in": "r²SCAN+U+rVV10 (U = 2.4 eV on Ni and 2.3 eV on Co)", "starting_structure": "a calculated one from the Materials Project"}, "values": {"anisotropy_constant_MJ_per_m3": 0.47, "anisotropy_energy_meV_per_magnetic_atom": 0.13, "easy_axis": "[0.56 1 −0.52]", "hard_axis": "[0.30 −0.51 1]", "direction_is_clear_of_the_known_error": null, "orbital_moments_μB": {"spins along [0.56 1 −0.52]": {"Co": 0.026}, "spins along [−0.04 1 0.20]": {"Co": 0.045}}}, "ground_state": {"method": "r²SCAN+U+rVV10", "program": "dft", "energy_above_hull_meV_per_atom": 185, "magnetic_order": "antiferromagnetic"}, "notes_on_the_results": {"notes": ["In the calculated order, spins are opposed in 3/4 of the Co–Co pairs at 2.80 Å. The real crystal's pattern can be another.", "These values may be far off, even in sign, since it is an insulator whose Co has 3 of one spin's d orbitals, and 2 of the other's, over 80% full.", "The easiest direction comes out as [0.56 1 −0.52]. Spins along [−0.04 1 0.20] cost 0.130 meV per magnetic atom more, and along [0.30 −0.51 1], the hardest, 0.286. The barrier between the first two is K = 0.47 MJ/m³. In our tests on insulators semilocal functionals have missed by as much as this K, so which direction is easiest is in some doubt. The order has less symmetry than the crystal, and this is for the domain whose spins are reversed by the shortest step along [110] and kept by that along [1 −1 0].", "In meV per magnetic atom, the energy along [−0.04 1 0.20] less that along [0.56 1 −0.52] is made of +0.125 from spin–orbit coupling in second variation and +0.006 from the dipolar fields of every atom's moment, an anion's too (without a sample's shape). Half the change in each element's spin–orbit energy is Ni −0.001, Co +0.109, O +0.007. That splits what two elements cause together equally between them, and would add up to the first part if second order were exact.", "The DFT code's own check of how the spins respond is poor here, so second variation may be far off a self-consistent result."]}, "run_times": {"this_property": ["r²SCAN single point with force-theorem magnetic anisotropy, 3 runs (18 atoms, spin-polarised): from 62 s (60 k-points) to 3.7 min (100 k-points, 800-point k-mesh for the non-self-consistent bands) on 16 vCPUs (AMD EPYC), summing to 5.8 min.", "pymatgen, Ewald sums of magnetic dipoles: 1 s on 4 vCPUs (Intel Xeon).", "Together these used 94 vCPU-minutes."]}}